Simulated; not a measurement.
{"formula": "BaCu2Si", "space_group": "Pmmn", "property": "relaxed structure and formation energy", "method": {"name": "r²SCAN", "program": "dft", "known_error": "On alloys and other crystals with few anions or none in our tests, it missed measured formation enthalpies by 0.05 eV per atom and volumes by 1.5% on average. Its competing phases and elements may have used any of our builds. Put on one zero, their energies agreed within 0.13 meV per atom in nine of ten, but about one magnetic run in fifty ended in another state."}, "notes": ["The hull is built from a list of measured and predicted phases of these elements, in the same method. Most of those were relaxed by a learned potential and then loosely by DFT, which in a few left the potential's cell as it was.", "In our tests the cohesive energies of 22 transition metals missed by 0.4 eV per atom on average, and a compound carries its elements' errors in proportion.", "The states at the Fermi level are averaged over about 0.1 eV.", "The formation energy is relative to bcc Ba, fcc Cu and diamond Si."], "values": {"formation_energy_eV_per_atom": -0.289, "energy_above_hull_meV_per_atom": 6, "cohesive_energy_eV_per_atom": 3.91, "band_gap_eV": 0.0, "states_at_fermi_level_per_eV_per_atom": 0.28, "unenhanced_sommerfeld_coefficient_mJ_per_K2_per_mol_of_atoms": 0.66, "density_g_per_cm3": 5.75, "volume_Å3_per_atom": 21.12, "magnetic_order": "none", "dimensions_of_bonding": 3, "is_polar": false, "nearest_neighbours_Å": {"Cu–Cu": 2.43, "Cu–Si": 2.45, "Ba–Cu": 3.14}, "neighbours": {"Ba": "8 Cu (2 at 3.14, 2 at 3.42 and 4 at 3.56 Å) and 4 Si (2 at 3.48 and 2 at 3.67 Å) [2 more Si at 3.91 Å]", "Cu": "3 Cu (2 at 2.43 and 1 at 2.48 Å), 3 Si (1 at 2.45 and 2 at 2.48 Å) and 4 Ba (1 at 3.14, 1 at 3.42 and 2 at 3.56 Å)", "Si": "6 Cu (2 at 2.45 and 4 at 2.48 Å) and 4 Ba (2 at 3.48 and 2 at 3.67 Å) [2 more Ba at 3.91 Å]"}, "lowest_mixture_of_other_formulas": [{"formula": "Cu", "share_of_atoms": 0.438}, {"formula": "Ba2CuSi3", "space_group": "Fddd", "share_of_atoms": 0.375, "formation_energy_eV_per_atom": -0.499, "structure_is_by_analogy": true}, {"formula": "Ba2Si", "space_group": "Pnma", "share_of_atoms": 0.188, "formation_energy_eV_per_atom": -0.448, "structure_is_from": "the Materials Project"}], "energy_above_that_mixture_meV_per_atom": -18}, "structure": {"origin_choice": 2, "cell": {"a": 4.203, "b": 6.619, "c": 6.073}, "sites": [["Ba", "2a", 0.25, 0.25, 0.099], ["Cu", "4e", 0.25, 0.0624, 0.5737], ["Si", "2b", 0.25, 0.75, 0.3583]], "relaxed_in": "r²SCAN", "before_relaxation": {"source": "a calculated one from the Alexandria database", "space_group": "Pmmn", "origin_choice": 2, "cell": {"a": 4.239, "b": 6.61, "c": 6.145}, "sites": [["Ba", "2a", 0.25, 0.25, 0.1013], ["Cu", "4e", 0.25, 0.0594, 0.5792], ["Si", "2b", 0.25, 0.75, 0.3509]]}}, "notes_on_the_results": {"notes": ["DFT reaches this structure both by itself and after a learned potential has taken the relaxation's first steps. No distortion of lower symmetry was looked for, except any that an order of spins or orbitals brings, so the crystal may be unstable against one.", "The crystal lies 6 meV per atom above another structure of this formula, one from Alexandria in space group P6_3/mmc. That structure has a formation energy of −0.295 eV per atom and 21.2 Å³ per atom, and is listed with 8 atoms in its primitive cell. On its own mesh of k-points, that structure's gap is zero in r²SCAN.", "No lower state came from starting with parallel spins.", "Its electrons could fill whole bands, but these overlap the next by at least 1.05 eV."]}, "run_times": {"relaxation_and_ground_state": ["The learned potential PET-MAD, first guess at the structure, which DFT may not use (8 atoms): 14 s on 4 vCPUs (AMD EPYC).", "r²SCAN single point, 6 runs (8 atoms): from 9 s (54 k-points, spin-polarised) to 17 s (480 k-points) on 4 vCPUs (AMD EPYC), summing to 76 s.", "r²SCAN relaxation (8 atoms, 224 k-points, 6 steps): 12 s on 16 vCPUs (AMD EPYC).", "r²SCAN relaxation (8 atoms, 90 k-points, 4 steps): 12 s on 4 vCPUs (AMD EPYC).", "r²SCAN single point with band energies (8 atoms, 280 k-points, bands at 246 k-points): 9 s on 16 vCPUs (AMD EPYC).", "Together these used 12 vCPU-minutes."]}}